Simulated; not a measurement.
{"formula": "CeAuZn", "space_group": "Pnma", "property": "plasma frequency and Fermi velocity", "method": {"name": "r²SCAN", "program": "The DFT code and BoltzTraP2 26.3.1", "known_error": "In our tests on 28 metals, its plasma frequencies missed the measured ones by 13% in the median and were mostly too high, most of all in the magnets Fe and FeSn, at 1.7 and 2.6 times the measured."}, "notes": ["BoltzTraP2 interpolated the bands from 6480 irreducible k-points. The sums over the Fermi surface are at 300 K, without spin–orbit coupling. The plasma frequency is Drude's, unscreened. All electrons are taken to have one mean free path λ, which isn't calculated. Correlations that make electrons heavier are left out.", "These are the figures of the magnetic order that is given, and can change much with that order.", "Where Ce's 4f states lie at the Fermi level, their correlation can make the real velocity and plasma frequency far lower.", "The remaining notes are on the crystal's structure and ground state.", "r²SCAN leaves the 4f electron of trivalent Ce at the Fermi level, which can make an insulator a metal. A partly filled 4f shell has several states in r²SCAN, and a calculation can end in one that is up to 0.1 eV per atom above the lowest.", "r²SCAN can give a metal moments that are too large, or that the real one lacks, and can choose the wrong order."], "caution": "The crystal's structure or ground state is in some doubt; see the notes after the results.", "structure": {"cell": {"a": 7.126, "b": 4.628, "c": 7.985}, "sites": [["Ce", "4c", 0.0074, 0.25, 0.2191], ["Au", "4c", 0.2785, 0.25, 0.9126], ["Zn", "4c", 0.1975, 0.25, 0.5812]], "relaxed_in": "r²SCAN", "starting_structure": "a calculated one from the Materials Project"}, "values": {"plasma_frequency_eV": 2.98, "rms_fermi_velocity_1e5_m_per_s": 3.72, "resistivity_times_mean_free_path_1e-16_ohm_m2": 22.1, "lowest_plasma_frequency_eV": 2.78, "highest_plasma_frequency_eV": 3.31, "resistivity_times_mean_free_path_along_best_axis_1e-16_ohm_m2": 19.6, "resistivity_times_mean_free_path_along_worst_axis_1e-16_ohm_m2": 24.4}, "ground_state": {"method": "r²SCAN", "program": "dft", "energy_above_hull_meV_per_atom": 0, "magnetic_order": "antiferromagnetic", "kind_of_order_is_decided_in_this_method": false}, "notes_on_the_results": {"notes": ["The plasma frequency is 3.31 eV along b, 2.83 along c and 2.78 along a, with a root mean square of 2.98. On their own k-mesh, these sums have 0.54 states per eV and atom at the Fermi level.", "The resistivity times λ is 19.6 × 10⁻¹⁶ Ω m² along b, 22.8 along c and 24.4 along a, with a harmonic mean of 22.1.", "The remaining notes are on the crystal's structure and ground state.", "Learned potentials relaxed some other structures of this formula and put them higher, and DFT didn't calculate them, so one may still be lower.", "The magnetic order is undecided, since the lowest states are too close to rank with confidence."]}, "run_times": {"this_property": ["r²SCAN single point with band energies, 25 runs (12 atoms, 360 k-points, spin-polarised): from 5.3 min (bands at 60 k-points) to 9.5 min (bands at 589 k-points) on 16 vCPUs (AMD EPYC), summing to 3.0 h.", "BoltzTraP2, band interpolation and Boltzmann transport, 5 runs (12 atoms, 20 bands): from 6 s (340 irreducible k-points) to 42 s (2,358 irreducible k-points) on 4 vCPUs (Intel Xeon), summing to 75 s.", "BoltzTraP2, band interpolation and Boltzmann transport (12 atoms, 20 bands, 6,480 irreducible k-points): 2.8 min on 32 vCPUs (AMD EPYC).", "Together these used 50 vCPU-hours."]}}